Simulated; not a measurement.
{"formula": "Mg2CoH5", "space_group": "P4/nmm", "property": "Seebeck coefficient against doping and temperature", "of": {"carriers": "holes"}, "method": {"name": "Boltzmann equation at a constant relaxation time, on r²SCAN's bands with spin–orbit coupling", "program": "The DFT code and BoltzTraP2 26.3.1", "known_error": "In our tests on 18 doped crystals with gaps under 1 eV in r²SCAN, it missed 76 measured coefficients by 24 μV/K in the median, and nine in ten by under 100."}, "notes": ["BoltzTraP2 interpolated the bands from 129 k-points that symmetry leaves distinct, and misses further points near the edges by about 1 meV.", "The undoped values hang on the gap, and the coefficient above all on the assumption that electrons and holes have the same relaxation time. At 300 K they hold only for a perfect crystal, since a real one's defects can outnumber so few carriers.", "Each mass is that of one parabolic band with as many holes and the same conductivity or Seebeck coefficient. Those are of the holes alone, and count the undoped crystal's own among them.", "The values without an axis are for grains of all orientations side by side.", "While one sign of carrier conducts, the coefficient depends on how the relaxation time changes with energy, and not on its length. The second set of values has scattering in proportion to the density of states, which in doped crystals missed measurements by more, nearly always falling short, and sometimes had the wrong sign.", "The highest power factor is sought among the dopings of 10¹⁷ to 10²¹ per cm³ that give the coefficient the carriers' own sign, and leave the Fermi level within 0.5 eV of the gap.", "Doping only moves the Fermi level in the static crystal's bands, which is crude at 10²¹ per cm³. Phonon drag and polarons are left out, and whether the crystal can be so doped or so heated isn't calculated."], "caution": "Some of these results are doubtful; see the notes after them.", "structure": {"origin_choice": 2, "cell": {"a": 4.415, "c": 6.542}, "sites": [["Mg", "2a", 0.75, 0.25, 0], ["Mg", "2b", 0.75, 0.25, 0.5], ["Co", "2c", 0.25, 0.25, 0.2422], ["H", "2c", 0.25, 0.25, 0.0062], ["H", "8j", 0.0092, 0.0092, 0.2704]], "relaxed_in": "r²SCAN", "starting_structure": "a calculated one from the Materials Project"}, "values": {"net_doping_per_cm3": [1e+18, 1e+19, 1e+20, 1e+21], "seebeck_coefficient_microvolt_per_K": {"300 K": [607, 414, 220, 64], "600 K": [-170, 234, 291, 112], "900 K": [-160, -104, 238, 145]}, "seebeck_coefficient_with_scattering_by_density_of_states_microvolt_per_K": {"300 K": [567, 384, 193, 45], "600 K": [-311, 13, 252, 81], "900 K": [-242, -219, 113, 109]}, "seebeck_coefficient_by_axis_microvolt_per_K": {"a": {"300 K": [617, 424, 228, 66], "600 K": [-127, 272, 299, 118], "900 K": [-127, -64, 264, 158]}, "c": {"300 K": [593, 401, 208, 59], "600 K": [-223, 177, 277, 98], "900 K": [-205, -160, 192, 115]}}, "conductivity_over_relaxation_time_1e18_per_ohm_m_s": {"300 K": [0.013, 0.13, 1.3, 15], "600 K": [0.18, 0.2, 1.4, 14], "900 K": [1.2, 1.1, 1.6, 14]}, "conductivity_over_relaxation_time_by_axis_1e18_per_ohm_m_s": {"a": {"300 K": [0.011, 0.11, 1.2, 14], "600 K": [0.15, 0.18, 1.3, 14], "900 K": [1.0, 0.94, 1.6, 14]}, "c": {"300 K": [0.016, 0.16, 1.6, 15], "600 K": [0.24, 0.24, 1.5, 14], "900 K": [1.5, 1.4, 1.7, 13]}}, "undoped_seebeck_coefficient_microvolt_per_K": {"300 K": -400, "600 K": -218, "900 K": -166}, "undoped_seebeck_coefficient_with_scattering_by_density_of_states_microvolt_per_K": {"300 K": -607, "600 K": -331, "900 K": -244}, "undoped_seebeck_coefficient_by_axis_microvolt_per_K": {"a": {"300 K": -355, "600 K": -181, "900 K": -133}, "c": {"300 K": -451, "600 K": -264, "900 K": -210}}, "undoped_conductivity_over_relaxation_time_1e18_per_ohm_m_s": {"300 K": 0.0017, "600 K": 0.19, "900 K": 1.2}, "undoped_conductivity_over_relaxation_time_by_axis_1e18_per_ohm_m_s": {"a": {"300 K": 0.0013, "600 K": 0.16, "900 K": 1.0}, "c": {"300 K": 0.0023, "600 K": 0.26, "900 K": 1.5}}, "undoped_carriers_of_each_sign_per_cm3": {"300 K": 3e+16, "600 K": 3.6e+18, "900 K": 2.2e+19}, "fermi_level_below_the_valence_band_top_eV": {"300 K": [-0.12, -0.06, 0.01, 0.16], "600 K": [-0.22, -0.16, -0.04, 0.14], "900 K": [-0.23, -0.22, -0.11, 0.12]}, "conductivity_mass_in_electron_masses": {"300 K": [2.2, 2.2, 2.1, 1.9], "600 K": [2.0, 2.0, 2.0, 2.0], "900 K": [2.0, 2.0, 2.0, 2.1]}, "seebeck_mass_in_electron_masses": {"300 K": [2.5, 2.5, 2.4, 2.2], "600 K": [2.3, 2.3, 2.3, 2.1], "900 K": [2.1, 2.1, 2.1, 1.9]}, "highest_power_factor_over_relaxation_time_1e10_W_per_m_K2_s": {"300 K": 7.5, "600 K": 19, "900 K": 29}, "doping_at_that_power_factor_per_cm3": {"300 K": 3e+20, "600 K": 6e+20, "900 K": 9e+20}, "seebeck_coefficient_at_that_power_factor_microvolt_per_K": {"300 K": 136, "600 K": 148, "900 K": 156}, "gap_of_these_bands_eV": 0.39}, "ground_state": {"method": "r²SCAN", "program": "dft", "energy_above_hull_meV_per_atom": 0, "magnetic_order": "none"}, "notes_on_the_results": {"notes": ["The undoped crystal's own electrons and holes change the coefficient by 10 μV/K or more up to 10¹⁹ per cm³ at 600 K and up to 10²⁰ at 900 K, and the second set's often at heavier doping and lower temperature too. Those values, of which some even have their sign reversed, hang on the gap, and on giving electrons and holes the same relaxation time. r²SCAN usually makes a gap too narrow. HSE06 gives these bands a gap of 1.32 eV.", "The bands have a gap of 0.39 eV, against a gap of 0.39 eV without spin–orbit coupling.", "Within 0.3 eV of their top, the valence bands have maxima at Γ (one valley).", "The remaining notes are on the crystal's structure and ground state.", "In r²SCAN, a gap as narrow as this crystal's is often half the real one, or less."]}, "run_times": {"this_property": ["r²SCAN+SOC single point with band energies, 3 runs (16 atoms, 150 k-points): from 8 s (bands at 40 k-points) to 15 s (bands at 103 k-points) on 16 vCPUs (AMD EPYC), summing to 31 s.", "BoltzTraP2, band interpolation and Boltzmann transport (16 atoms, 4 bands, 129 irreducible k-points): 4 s on 4 vCPUs (AMD EPYC).", "BoltzTraP2, band interpolation and search for valleys (16 atoms, 4 bands, 129 irreducible k-points): 3 s on 4 vCPUs (AMD EPYC).", "Together these used 8.7 vCPU-minutes."]}}